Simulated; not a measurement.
{"material": "amorphous Ge₁₂Sn₁₁Te₃₉Se₃₈", "nominal_atomic_percent": {"Ge": 12.0, "Se": 38.0, "Sn": 11.0, "Te": 39.0}, "how_its_cells_were_made": "A learned potential (a NEP) cooled 6 melts of about 100 atoms (starting temperature 1200 K) at 0.7 K/ps, under 0.3 GPa, and another, PET-MAD, annealed them. VASP, in r²SCAN+rVV10 without spin, then relaxed each glass's atoms and volume at 0 K. The melts were cooled under a load, which was chosen to bring six trial glasses near their measured densities. So fast a quench leaves more disorder than a real glass has, and the composition may really crystallise or unmix.", "cell": "Number 4 of 6. One cell's values scatter about the glass's.", "atoms_in_the_cell": {"Ge": 12, "Se": 38, "Sn": 11, "Te": 39}, "structure": {"method": "A learned potential's quench, last relaxed in r²SCAN+rVV10 by our DFT code.", "cubic_cell_side_angstrom": 14.917, "positions_angstrom": {"Ge": [[9.58, 0.37, 6.51], [4.16, 5.42, 4.37], [6.4, 11.9, 1.69], [11.1, 12.59, 4.24], [14.13, 2.43, 2.6], [10.09, 2.65, 9.3], [13.22, 5.06, 9.09], [5.25, 0.26, 1.97], [3.06, 12.71, 0.6], [13.95, 11.78, 6.32], [9.68, 6.1, 8.28], [4.34, 6.98, 7.9]], "Se": [[3.35, 13.77, 13.41], [0.4, 4.4, 2.07], [13.43, 13.13, 4.44], [8.95, 3.93, 7.62], [5.01, 2.06, 11.88], [4.37, 14.58, 6.88], [5.73, 11.29, 11.76], [8.3, 2.03, 10.8], [2.62, 8.45, 7.25], [11.91, 6.39, 7.57], [4.77, 2.33, 0.98], [5.75, 5.27, 2.6], [5.87, 3.98, 8.79], [14.38, 0.45, 1.32], [7.51, 0.6, 7.59], [9.25, 6.46, 10.59], [8.52, 7.7, 6.91], [10.62, 10.25, 3.99], [2.16, 11.1, 4.32], [14.69, 3.65, 7.96], [5.64, 6.43, 5.97], [11.26, 0.96, 8.13], [2.71, 7.09, 3.47], [5.38, 11.23, 7.97], [9.82, 12.93, 6.18], [6.68, 13.94, 0.51], [14.4, 2.04, 4.89], [5.73, 7.98, 9.63], [4.45, 10.8, 0.84], [7.9, 10.34, 0.7], [6.13, 9.51, 4.52], [11.86, 3.13, 2.22], [9.22, 9.88, 12.02], [10.47, 13.46, 2.12], [8.66, 2.52, 14.76], [6.63, 0.35, 3.85], [3.17, 14.13, 2.47], [2.91, 3.53, 4.96]], "Sn": [[6.36, 14.17, 11.66], [12.97, 5.32, 1.06], [5.74, 1.9, 5.92], [6.76, 5.74, 10.47], [7.32, 10.66, 9.65], [3.55, 1.4, 13.83], [11.69, 3.66, 5.06], [0.41, 4.63, 5.24], [3.82, 11.37, 10.0], [3.62, 9.03, 4.93], [10.24, 10.96, 1.52]], "Te": [[13.62, 9.48, 3.05], [6.57, 7.64, 13.81], [1.04, 3.05, 11.0], [6.33, 12.04, 4.29], [10.05, 1.41, 4.25], [9.42, 9.78, 7.95], [12.62, 1.05, 14.41], [14.3, 0.9, 10.22], [7.64, 3.63, 3.35], [9.93, 4.77, 14.15], [13.11, 10.48, 12.69], [13.26, 5.9, 13.0], [2.25, 9.13, 10.7], [13.94, 9.22, 5.83], [8.69, 13.24, 9.85], [9.61, 1.16, 12.87], [1.15, 2.78, 13.69], [9.37, 12.38, 12.43], [12.02, 9.27, 0.11], [12.79, 12.53, 8.48], [14.25, 7.0, 10.52], [13.89, 14.37, 12.5], [2.58, 6.2, 13.59], [2.01, 13.52, 10.01], [1.26, 9.47, 1.74], [11.82, 3.73, 10.87], [5.77, 5.13, 13.01], [1.71, 12.17, 6.67], [1.96, 14.88, 6.08], [8.68, 6.71, 0.57], [14.82, 11.29, 9.97], [3.56, 8.73, 13.13], [9.42, 5.56, 4.29], [4.41, 0.51, 9.6], [11.68, 6.95, 3.11], [0.64, 11.8, 0.4], [0.18, 7.42, 14.45], [11.57, 9.02, 10.97], [3.48, 4.81, 9.03]]}}, "density": {"method": "The volume that VASP's r²SCAN+rVV10 gave after the learned potential's quench.", "known_error": "It was about 4% under the measured density in 32 chalcogenide glasses and films.", "g_per_cm3": 5.08}, "thermal_conductivity": {"method": "Calculated by the harmonic theory of Allen and Feldman, in r²SCAN+rVV10 without spin, by our plane-wave PAW DFT code. That relaxed the cell's atoms again at its volume, to 0.003 eV/Å, and found its force constants by perturbation theory, at 300 eV and Γ. They were interpolated to 4×4×4 wavevectors, with the long-ranged forces of the Born charges. A mode's diffusivity sums its couplings to the others by the heat flux, and we gave that sum's delta function a Gaussian's standard deviation of 0.3 meV, which is four spacings of the lower half of the modes. The modes have Bose–Einstein statistics, and the structure is frozen at every temperature. Anharmonicity, the long free paths of sound waves, any electrons' heat and a film's interfaces are left out.", "known_error": "It usually reads low, and it failed its check on changes. For about 35 chalcogenide glasses and films at room temperature, it gave a median of about 0.75 of the measured value, and 0.6 to 1.15 for eight in ten. Most bulk selenides read about 0.7, as did Ge₂Sb₂Te₅, the best-measured film, while one laboratory's films and two Te-rich glasses mostly read high. It followed the changes among bulk Ge–Ga–Se glasses, but among like tellurides it did worse than assuming none. Other temperatures are unchecked, and many such glasses soften or crystallise below 600 K.", "cautions": ["Some of these results are doubtful; see the notes after them."], "at_300_k_w_per_m_k": 0.136, "along_x_y_and_z_at_300_k_w_per_m_k": [0.144, 0.12, 0.143], "by_temperature_w_per_m_k": {"100 K": 0.128, "150 K": 0.132, "200 K": 0.134, "250 K": 0.135, "300 K": 0.136, "400 K": 0.136, "500 K": 0.136, "600 K": 0.136}, "notes_on_the_results": {"cautions": ["In this cell, some interpolated modes away from Γ are imaginary, and are left out."]}}, "dielectric_response": {"method": "Perturbation theory in r²SCAN+rVV10 by our DFT code, on one shifted k-point, with the ions' part from the harmonic modes at Γ. One soft mode can dominate that part in a cell.", "known_error": "These weren't checked against measurements, and defect levels in a quenched cell's gap can inflate them. In 99 chalcogenide cells the electronic constant was a median 6% above that of a method in VASP, and the static one 9%. In this cell, the program warned that the k-points may be too few for this response.", "electronic_dielectric_constant": 12.1, "static_dielectric_constant": 30.1, "mean_born_charges_e": {"Ge": 2.7, "Se": -1.69, "Sn": 3.06, "Te": -0.04}}, "run_times": ["r²SCAN+rVV10 relaxation, perturbation theory with a field and Allen–Feldman sums in our DFT code (100 atoms): 2,901 s on 16 vCPUs (AMD EPYC)."]}